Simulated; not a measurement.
{"formula": "La3PdZn3", "space_group": "Imm2", "property": "magnetic moments under pressure", "method": {"name": "r²SCAN, from cells of slightly less and more volume with the shape and atoms relaxed, at 0 K", "program": "dft", "known_error": "In our tests of r²SCAN on three strongly magnetic metals, the net moment's fall with pressure was within 12% of the measured one in two of them, but three times too small in YFe₂, and in 29 crystals whose d ln m/d ln V was 1 or more, another meta-GGA found no magnetic order in half, and typically differed by a factor of two in the rest."}, "caution": "The crystal's structure or ground state is in some doubt; see the notes after the results.", "values": {"log_moment_slope_with_log_volume": null, "hydrostatic_bulk_modulus_GPa": 45.4}, "structure": {"cell": {"a": 3.891, "b": 4.547, "c": 19.943}, "sites": [["La", "2a", 0, 0, 0], ["La", "2a", 0, 0, 0.372], ["La", "2b", 0, 0.5, 0.1781], ["Pd", "2b", 0, 0.5, 0.6168], ["Zn", "2a", 0, 0, 0.5462], ["Zn", "2a", 0, 0, 0.817], ["Zn", "2b", 0, 0.5, 0.7483]], "relaxed_in": "r²SCAN", "starting_structure": "a calculated one from the Alexandria database"}, "ground_state": {"method": "r²SCAN", "program": "dft", "energy_above_hull_meV_per_atom": 37, "magnetic_order": "ferromagnetic", "kind_of_order_is_decided_in_this_method": false}, "notes_on_the_results": {"notes": ["With 2% less and more volume (steps of 0.02 in ln V), and the shape and atoms relaxed, in the same magnetic order, the pressure changes by +0.91 and −0.91 GPa, which is a bulk modulus of 45.4 GPa. Each 1% of volume changes a by 0.62%, b by 0.18% and c by 0.19%.", "The moments are lost when squeezed, so no slope is given. From the squeezed cell to the stretched one, the integral of the spin density's size is 0.000, 0.077 and 0.087 μB per atom.", "The remaining notes are on the crystal's structure and ground state.", "The magnetic order is undecided, since a rougher run with opposed spins, which are slight within the atomic spheres, ended near or below parallel spins and wasn't followed up. DFT often gives a metal weak moments that the real one lacks, so this one's may not be real."]}, "run_times": {"this_property": ["r²SCAN relaxation in a fixed cell, 10 runs (7 atoms, 560 k-points, spin-polarised): from 59 s (1 step) to 4.5 min (3 steps) on 16 vCPUs (AMD EPYC), summing to 22 min."]}}